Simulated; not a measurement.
{"formula": "PbIn2S4", "space_group": "Pnma", "property": "band gap under pressure", "method": {"name": "r²SCAN, from cells of slightly less and more volume with the shape and atoms relaxed, at 0 K", "program": "dft", "known_error": "In our tests of r²SCAN on nine mostly stiff crystals without moments, the gap's dE/d ln V was on average 1.0 eV from the measured one and its dE/dP 7 meV per GPa, though a soft crystal's error per GPa can be many times that."}, "notes": ["The slopes leave out spin–orbit coupling, which can change them.", "The remaining notes are on the crystal's structure and ground state.", "With spin–orbit coupling a gap in r²SCAN is usually too narrow, so it needn't be nearer the real one than the gap without."], "caution": "Some of these results are doubtful; see the notes after them.", "values": {"gap_slope_with_pressure_meV_per_GPa": null, "gap_slope_with_log_volume_eV": null, "least_direct_gap_slope_with_log_volume_eV": null, "hydrostatic_bulk_modulus_GPa": 60.2}, "structure": {"cell": {"a": 11.902, "b": 3.867, "c": 13.746}, "sites": [["Pb", "4c", 0.2541, 0.25, 0.1621], ["In", "4c", 0.0689, 0.25, 0.3872], ["In", "4c", 0.0802, 0.25, 0.9018], ["S", "4c", 0.0882, 0.25, 0.5724], ["S", "4c", 0.2946, 0.25, 0.8363], ["S", "4c", 0.3768, 0.25, 0.528], ["S", "4c", 0.4629, 0.25, 0.2807]], "relaxed_in": "r²SCAN", "starting_structure": "a measured one from the Crystallography Open Database"}, "ground_state": {"method": "r²SCAN", "program": "dft", "energy_above_hull_meV_per_atom": 0, "band_gap_eV": 1.73, "band_gap_with_spin_orbit_eV": 1.61, "magnetic_order": "none"}, "notes_on_the_results": {"notes": ["With 2% less and more volume (steps of 0.02 in ln V), and the shape and atoms relaxed, the pressure changes by +1.27 and −1.13 GPa, which is a bulk modulus of 60.2 GPa. Each 1% of volume changes a by 0.64%, b by 0.24% and c by 0.12%.", "The r²SCAN gap changes by +35 meV when squeezed and by −27 meV when stretched. Those make no single slope. The squeezed side alone gives a dE/d ln V of −1.76 eV and the stretched side −1.34, and neither counts as a result.", "The least direct gap changes by +42 meV when squeezed and by −53 meV when stretched. Those make no single slope. The squeezed side alone gives a dE/d ln V of −2.11 eV and the stretched side −2.64, and neither counts as a result.", "The remaining notes are on the crystal's structure and ground state.", "The crystal's relaxation moved far from the starting structure.", "Learned potentials relaxed some other structures of this formula and put them higher, and DFT didn't calculate them, so one may still be lower.", "Spin–orbit coupling narrows the gap in r²SCAN little, if at all. In our tests on such compounds of Pb, Bi or Po, that gap was typically 20 to 30% narrower than HSE06's, which may itself be too wide."]}, "run_times": {"this_property": ["r²SCAN relaxation in a fixed cell, 8 runs (28 atoms, 56 k-points): from 29 s (3 steps) to 45 s (5 steps) on 16 vCPUs (AMD EPYC), summing to 4.7 min.", "r²SCAN single point with band energies, 3 runs (28 atoms, 20 k-points, bands at 16 k-points): 11 to 12 s each on 16 vCPUs (AMD EPYC), summing to 34 s.", "Together these used 85 vCPU-minutes."]}}